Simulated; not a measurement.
{"formula": "ScNi4Sn", "space_group": "F-43m", "property": "orbital make-up of the electronic states", "method": {"name": "r²SCAN, with Löwdin's projections of the states", "program": "our DFT code", "known_error": "In our tests on 61 crystals, our DFT code and VASP agreed within 0.05 eV on a centre and 1 point on a share nine times in ten, but another choice of orbitals often changes a share by 10 to 60% of itself, and typically moves a centre by 0.1 eV, or by 0.3 for an early metal's d and 0.7 for a metal's p."}, "notes": ["Our DFT code projects the states on free atoms' orbitals, made orthogonal by Löwdin's method, and our own script averages over energy, so counts and shares are approximate.", "A shell's centre is the mean energy of the middle 80% of its filled states, over all its element's atoms, and its marks are the means around their 10% and 90% points. Its count includes its share of the bonds, so a formally empty shell has one too.", "Energies are from the Fermi level, and states are counted down to −12 eV, or −17 for Sc 3d, Sn 5s and Sn 5p. A shell may have gaps between its marks, so its centre is a mean and needn't be a level. Weight in a distant band can pull a mark far out, and the centre too.", "Densities of states are of both spins, and are converged to about 5%, except beside narrow peaks and in dips. Those at the Fermi level are averaged over about 0.1 eV, so beside a steep edge they take in its tail.", "The rest of the states lies in shells that aren't named, such as most elements' outer s, or in no orbital, as between the atoms. Most metals' empty p shells aren't projected on, so their neighbours' counts and shares take in part of that weight.", "The d shell of Sc is wide enough to take in part of the neighbours' states, so its weight in the filled states and at the Fermi level can be too high.", "These states are calculated without spin–orbit coupling, which would split Sn 5p."], "values": {"filled_shells": {"Sc 3d": {"electrons_per_atom": 2.0, "centre_eV": -2.65, "lower_mark_eV": -5.8, "upper_mark_eV": -0.7}, "Ni 3d": {"electrons_per_atom": 8.9, "centre_eV": -2.01, "lower_mark_eV": -3.7, "upper_mark_eV": -0.7}, "Sn 5s": {"electrons_per_atom": 1.4, "centre_eV": -8.64, "lower_mark_eV": -9.9, "upper_mark_eV": -3.5}, "Sn 5p": {"electrons_per_atom": 3.1, "centre_eV": -4.24, "lower_mark_eV": -6.4, "upper_mark_eV": -1.2}}, "states_at_the_fermi_level_per_eV_per_atom": 0.72, "mean_states_per_eV_per_atom_in_ranges_from_the_fermi_level": {"−1.5 to 0 eV": 1.63, "−0.3 to 0 eV": 0.91, "0 to 0.3 eV": 0.8, "0 to 1.5 eV": 0.41}, "shares_at_the_fermi_level_percent": {"Ni 3d": 61, "Sn 5p": 12, "Sc 3d": 8, "Sn 5s": 1, "the rest": 18}, "states_at_the_fermi_level_per_eV_per_atom_of_its_element": {"Sc 3d": 0.33, "Ni 3d": 0.66, "Sn 5s": 0.041, "Sn 5p": 0.54}}, "structure": {"cell": {"a": 6.837}, "sites": [["Sc", "4a", 0, 0, 0], ["Ni", "16e", 0.625, 0.625, 0.625], ["Sn", "4c", 0.25, 0.25, 0.25]], "relaxed_in": "r²SCAN", "starting_structure": "a measured one from the Crystallography Open Database"}, "ground_state": {"method": "r²SCAN", "program": "our DFT code", "energy_above_hull_meV_per_atom": 0, "magnetic_order": "none"}, "notes_on_the_results": {"notes": ["Within 1.5 eV of the Fermi level the density of states, per eV and atom and averaged over about 0.1 eV, is highest (3.05) at −1.15 eV. It stays above half of that from −1.38 to −0.68 eV. Within 1.5 eV of the Fermi level it is lowest (0.040) at +0.75 eV."]}, "run_times": {"this_property": ["Our DFT code, r²SCAN single point with density of states (6 atoms, 9×9×9 k-mesh, 17×17×17 k-mesh for the density of states): 16 s on 4 vCPUs (AMD EPYC)."]}}